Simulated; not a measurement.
{"formula": "Ca4Sn3GeN8", "space_group": "R-3m", "property": "effective masses", "method": {"name": "r²SCAN without spin–orbit coupling or phonons, as the bare bands' conductivity masses, averaged over each edge's carriers at 300 K", "program": "The DFT code and BoltzTraP2 26.3.1", "known_error": "In our tests against HSE06 with spin–orbit coupling, r²SCAN's mean masses were 8% off for the electrons of 12 semiconductors and 13% off for the holes of nine, which were mostly too light."}, "notes": ["A carrier's mass is the harmonic mean over directions.", "The distance to the next band is the least at one k-point, among the states within 0.1 eV of the edge.", "The calculated cell is nearly 4 copies of a smaller one. That folds the bands, so the next band can be the same one, brought from another wavevector.", "The remaining notes are on the crystal's structure and ground state.", "The gap in r²SCAN is typically 20 to 30% too narrow, by our tests."], "structure": {"cell": {"a": 6.531, "c": 16.426}, "sites": [["Ca", "3a", 0, 0, 0], ["Ca", "9e", 0.5, 0, 0], ["Sn", "9d", 0.5, 0, 0.5], ["Ge", "3b", 0, 0, 0.5], ["N", "6c", 0, 0, 0.2392], ["N", "18h", 0.1616, 0.8384, 0.5708]], "relaxed_in": "r²SCAN", "starting_structure": "a calculated one from the Alexandria database"}, "values": {"electron_mass_mₑ": 0.23, "electron_density_of_states_mass_mₑ": 0.22, "effective_density_of_conduction_states_at_300_K_per_cm3": 2.6e+18, "distance_to_the_next_conduction_band_eV": 1.18, "hole_mass_mₑ": 0.8, "hole_masses_by_direction_mₑ": {"in the ab plane": 1.1, "along c": 0.53}, "hole_density_of_states_mass_mₑ": 2.0, "effective_density_of_valence_states_at_300_K_per_cm3": 7e+19, "distance_to_the_next_valence_band_eV": 0.02}, "ground_state": {"method": "r²SCAN", "program": "dft", "energy_above_hull_meV_per_atom": 102, "magnetic_order": "none"}, "run_times": {"this_property": ["r²SCAN single point with band energies (16 atoms, 4×4×4 k-mesh, bands at 40 k-points): 15 s on 4 vCPUs (AMD EPYC).", "r²SCAN single point with band energies, 5 runs (16 atoms, 4×4×4 k-mesh): from 10 s (bands at 254 k-points) to 20 s (bands at 320 k-points) on 16 vCPUs, summing to 73 s.", "BoltzTraP2, band interpolation and Boltzmann transport (16 atoms, 6 bands, 608 irreducible k-points): 25 s on 4 vCPUs (AMD EPYC).", "Together these used 22 vCPU-minutes."]}}